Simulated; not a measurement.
{"formula": "ReBe2", "space_group": "P6_3/mmc", "property": "Bader charges", "method": {"name": "r²SCAN, with Bader's analysis of the density", "program": "our DFT code", "known_error": "In our tests on over 100 crystals, our DFT code's and VASP's mean charges of an element differed by 0.01 e in the median, and by about 0.3 e at most, in perchlorates, where our DFT code's match a calculation with all the electrons."}, "notes": ["A Bader charge is not an oxidation state: in a salt it's usually smaller, and in an alloy it also counts how the atoms share the space.", "Our own script averages the atoms' charges, and gives any maximum of the density on a bond between two like atoms of a non-metal or metalloid to those atoms.", "Electrons between the atoms, as in an electride, count as an atom's unless the density has a maximum there.", "The values leave out spin–orbit coupling."], "caution": "Some of these results are doubtful; see the notes after them.", "structure": {"cell": {"a": 4.355, "c": 7.112}, "sites": [["Re", "4f", "1/3", "2/3", 0.0621], ["Be", "2a", 0, 0, 0], ["Be", "6h", 0.831, 0.662, 0.25]], "relaxed_in": "r²SCAN", "starting_structure": "a calculated one from the Materials Project"}, "values": {"mean_charges_e": {"Re": -2.27, "Be": null}, "mean_basin_volumes_Å3": {"Re": 22.5, "Be": 2.1}, "electrons_outside_the_atoms_per_formula_unit": null}, "ground_state": {"method": "r²SCAN", "program": "our DFT code", "energy_above_hull_meV_per_atom": 0, "magnetic_order": "none"}, "notes_on_the_results": {"notes": ["The density has maxima away from the nuclei, whose 0.68 electrons per formula unit belong to no atom.", "Some are so faint that a small change of the density could remove them. Be has +1.48 e with them and about +1.14 without, so its charge is not settled.", "The basins leave out 8% of the cell, where the density is under 0.001 electrons per bohr³ or belongs to no atom."]}, "run_times": {"this_property": ["Our DFT code, r²SCAN single point with Bader charges (12 atoms, 1,008 k-points): 99 s on 4 vCPUs (AMD EPYC)."]}}